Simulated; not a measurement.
{"formula": "Ca6MgAl", "space_group": "I4/mmm", "property": "Bader charges", "method": {"name": "r²SCAN, with Bader's analysis of the density", "program": "our DFT code", "known_error": "In our tests on over 100 crystals, our DFT code's and VASP's mean charges of an element differed by 0.01 e in the median, and by about 0.3 e at most, in perchlorates, where our DFT code's match a calculation with all the electrons."}, "notes": ["Sites are numbered by element in the order of the structure's list, and are given only where an element's atoms differ by 0.05 e or more.", "A Bader charge is not an oxidation state: in a salt it's usually smaller, and in an alloy it also counts how the atoms share the space.", "Our own script averages the atoms' charges, and gives any maximum of the density on a bond between two like atoms of a non-metal or metalloid to those atoms.", "Electrons between the atoms, as in an electride, count as an atom's unless the density has a maximum there."], "structure": {"cell": {"a": 5.429, "c": 19.225}, "sites": [["Ca", "4e", 0, 0, 0.2492], ["Ca", "8g", 0, 0.5, 0.0992], ["Mg", "2a", 0, 0, 0], ["Al", "2b", 0, 0, 0.5]], "relaxed_in": "r²SCAN", "starting_structure": "a calculated one from the Alexandria database"}, "values": {"mean_charges_e": {"Ca": 0.7, "Mg": -1.64, "Al": -2.59}, "charges_of_unlike_sites_e": {"Ca1": -0.15, "Ca2": 1.13}, "mean_basin_volumes_Å3": {"Ca": 28.8, "Mg": 51.6, "Al": 59.1}}, "ground_state": {"method": "r²SCAN", "program": "our DFT code", "energy_above_hull_meV_per_atom": 36, "magnetic_order": "none"}, "run_times": {"this_property": ["Our DFT code, r²SCAN single point with Bader charges (8 atoms, 392 k-points): 17 s on 4 vCPUs (AMD EPYC)."]}}